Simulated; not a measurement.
{"formula": "CrFe5", "space_group": "Cmmm", "property": "relaxed structure and formation energy", "method": {"name": "r²SCAN", "program": "dft", "known_error": "On magnetic metals in our tests, it missed measured formation enthalpies by 0.08 eV per atom and volumes by 2% on average. Its competing phases and elements may have used any of our builds. Put on one zero, their energies agreed within 0.13 meV per atom in nine of ten, but about one magnetic run in fifty ended in another state."}, "notes": ["A learned potential took the relaxation's first steps, and DFT finished it. No distortion of lower symmetry was looked for, except any that an order of spins or orbitals brings, so the crystal may be unstable against one.", "The hull is built from a list of measured and predicted phases of these elements, in the same method. Most of those were relaxed by a learned potential and then loosely by DFT, which in a few left the potential's cell as it was.", "In our tests the cohesive energies of 22 transition metals missed by 0.4 eV per atom on average, and a compound carries its elements' errors in proportion.", "The states at the Fermi level are averaged over about 0.1 eV.", "A label such as Fe1 counts that element's sites, in the structure's order.", "The formation energy is relative to antiferromagnetic bcc Cr and ferromagnetic bcc Fe.", "Our list of phases has no other structure of this formula, so none was compared.", "r²SCAN puts the magnetic metals Cr, Fe and Co too low in energy beside many of their compounds, so one that has been made can seem unstable, most of all where that element is among its competing phases. In our tests, the formation energies of CoSb, Co₂P, Zr₂Co, HfCo₂, FeGe, FeSi and Cr₃Si lay about 0.1 to 0.2 eV per atom above measured ones, but those of Pt's alloys with Cr or Fe (CrPt₃, FePt, FePt₃ and Fe₃Pt) lay about as far below.", "r²SCAN can give a metal moments that are too large, or that the real one lacks, and can choose the wrong order."], "caution": "Some of these results are doubtful; see the notes after them.", "values": {"formation_energy_eV_per_atom": 0.068, "energy_above_hull_meV_per_atom": 68, "cohesive_energy_eV_per_atom": 4.4, "band_gap_eV": 0.0, "states_at_fermi_level_per_eV_per_atom": 0.54, "unenhanced_sommerfeld_coefficient_mJ_per_K2_per_mol_of_atoms": 1.28, "density_g_per_cm3": 7.79, "volume_Å3_per_atom": 11.77, "magnetic_order": "ferrimagnetic", "kind_of_order_is_decided_in_this_method": true, "net_moment_μB_per_formula_unit": 10.33, "dimensions_of_bonding": 3, "is_polar": false, "nearest_neighbours_Å": {"Fe–Fe": 2.46, "Cr–Fe": 2.48}, "neighbours": {"Cr": "12 Fe (4 at 2.48, 4 at 2.49 and 4 at 2.85 Å) and 2 Cr at 2.90 Å", "Fe1": "4 Cr at 2.48 Å and 10 Fe (4 at 2.48, 4 at 2.86 and 2 at 2.90 Å)", "Fe2": "12 Fe (6 at 2.46 to 2.48 and 6 at 2.84 to 2.90 Å) and 2 Cr at 2.49 Å", "Fe3": "12 Fe (8 at 2.48, 2 at 2.84 and 2 at 2.90 Å) and 2 Cr at 2.85 Å"}, "lowest_mixture_of_other_formulas": [{"formula": "Fe", "share_of_atoms": 0.833}, {"formula": "Cr", "share_of_atoms": 0.167}], "energy_above_that_mixture_meV_per_atom": 68}, "structure": {"cell": {"a": 2.905, "b": 12.08, "c": 4.025}, "sites": [["Cr", "2a", 0, 0, 0], ["Fe", "2c", 0.5, 0, 0.5], ["Fe", "4i", 0, 0.3323, 0], ["Fe", "4j", 0, 0.1668, 0.5]], "relaxed_in": "r²SCAN", "before_relaxation": {"source": "a calculated one from the Alexandria database", "space_group": "Cmmm", "cell": {"a": 3.502, "b": 10.762, "c": 3.52}, "sites": [["Cr", "2a", 0, 0, 0], ["Fe", "2c", 0.5, 0, 0.5], ["Fe", "4i", 0, 0.3372, 0], ["Fe", "4j", 0, 0.1647, 0.5]]}}, "notes_on_the_results": {"notes": ["The crystal's relaxation moved far from the starting structure."]}, "run_times": {"relaxation_and_ground_state": ["The learned potential PET-OMat, first guess at the structure, which DFT may not use (6 atoms): 10 s on 4 vCPUs (AMD EPYC).", "r²SCAN single point, 2 runs (6 atoms, spin-polarised): 3.0 min (160 k-points) and 3.2 min (480 k-points, light settings) on 4 vCPUs (Intel Xeon).", "r²SCAN relaxation, 4 runs (spin-polarised): from 5 s (6 atoms, 560 k-points, 4 steps) to 2.3 min (12 atoms, 294 k-points, 13 steps) on 16 vCPUs, summing to 3.6 min.", "r²SCAN single point, 43 runs: from 12 s (6 atoms, 450 k-points, light settings) to 54 s (6 atoms, 450 k-points, spin-polarised, light settings) on 4 vCPUs (Intel Xeon), summing to 21 min.", "r²SCAN single point, 5 runs (12 atoms, spin-polarised): from 7 s (240 k-points, light settings) to 39 s (700 k-points) on 16 vCPUs, summing to 87 s.", "r²SCAN single point with band energies (6 atoms, 1,296 k-points, bands at 491 k-points, spin-polarised): 17 s on 16 vCPUs (Intel Xeon).", "Together these used 3.2 vCPU-hours."]}}